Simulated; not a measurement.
{"formula": "SrIrO3", "space_group": "Pnma", "property": "effective masses", "method": {"name": "HSE06 without spin–orbit coupling or phonons, as the bare bands' conductivity masses, averaged over each edge's carriers at 300 K", "program": "dft"}, "notes": ["Spin–orbit coupling on its heavy atoms can change the masses markedly.", "Coordinates of k are in the reciprocal axes of the conventional cell.", "The remaining notes are on the crystal's structure and ground state.", "A real form can lie above another if it is made at high pressure or temperature. DFT can also misrank two forms, as r²SCAN puts rutile above anatase, and hcp Co above bcc.", "Without a U, r²SCAN can turn an insulating oxide or halide with moments into a metal.", "r²SCAN can give a metal moments that are too large, or that the real one lacks, and can choose the wrong order."], "caution": "Some of these results are doubtful; see the notes after them.", "values": {"electron_mass_mₑ": null, "hole_mass_mₑ": 2.2, "hole_mass_in_the_lightest_direction_mₑ": 1.9, "hole_mass_in_the_heaviest_direction_mₑ": 2.4, "hole_density_of_states_mass_mₑ": 2.2, "effective_density_of_valence_states_at_300_K_per_cm3": 8.3e+19}, "structure": {"cell": {"a": 5.589, "b": 7.888, "c": 5.58}, "sites": [["Sr", "4c", 0.0378, 0.25, 0.4934], ["Ir", "4a", 0, 0, 0], ["O", "4c", 0.4876, 0.25, 0.5747], ["O", "8d", 0.2082, 0.5383, 0.7081]], "relaxed_in": "r²SCAN", "starting_structure": "a calculated one from the Materials Project"}, "ground_state": {"method": "r²SCAN", "program": "dft", "energy_above_hull_meV_per_atom": 50, "magnetic_order": "ferromagnetic"}, "notes_on_the_results": {"notes": ["Electrons at 300 K, from the DFT code's levels in HSE06, without spin–orbit coupling, which isn't set up here for magnets. The sums are on a k-mesh of 1,960 points, which is filled where there are carriers. HSE06's levels were found at 1,415 distinct points, and give a gap of 0.60 eV. Of the electrons, 65% lie in two valleys near k = (0.18, 0.05, 0.32), 15% in two valleys near k = (0.2, 0.48, 0.3), at the same level, 15% in two valleys near k = (0.22, 0.47, 0.28), at the same level and 4% in one valley at Γ, 0.02 eV further from the gap.", "Over all their valleys, the conductivity mass is 0.98 mₑ along b, 1.30 along c and 1.59 along a, with a harmonic mean of 1.24. The density-of-states mass is 4.01 mₑ, and so the complexity factor is 5.8, which is that mass over the conductivity mass's harmonic mean in all three directions, both unrounded, to the power 3/2. Somewhere among the calculated states within 0.1 eV of the edge and the valleys within 0.2 eV, the band meets the next of its spin.", "HSE06 can misplace one valley against another by 0.1 eV. The assured values, the least that are left with any one moved that far, though none beyond 0.2 eV is moved towards the edge, are 1.04 mₑ for the density-of-states mass and 0.9 for the complexity factor. With such a move either way, of the farther valleys too, or with none, the conductivity mass is estimated at 0.50 to 1.05 mₑ in whichever direction is then lightest, and 1.18 to 3.66 in the heaviest.", "The electrons' edge is of the minority spin. The density-of-states mass is that of one band with both spins which would hold as many carriers. The masses are averaged over any magnetic domains, with the moments held in their order, which a real crystal may have lost at 300 K.", "The electrons' figures aren't settled, and so give no value, since the sums were checked on no finer k-mesh, which would pass the 2,500 k-points at which we stop.", "Holes at 300 K, from the DFT code's levels in HSE06, without spin–orbit coupling, which isn't set up here for magnets. The sums are on a k-mesh of 3,072 points, which is filled where there are carriers. HSE06's levels were found at 2,267 distinct points, and give a gap of 0.60 eV. The holes lie in one valley at Γ.", "Over all their valleys, the conductivity mass is 1.85 mₑ along a, 2.33 along b and 2.36 along c, with a harmonic mean of 2.16. The density-of-states mass is 2.23 mₑ, and so the complexity factor is 1.0, which is that mass over the conductivity mass's harmonic mean in all three directions, both unrounded, to the power 3/2. Somewhere among the calculated states within 0.1 eV of the edge, the band meets the next of its spin.", "The holes' edge is of the minority spin. The density-of-states mass is that of one band with both spins which would hold as many carriers. The masses are averaged over any magnetic domains, with the moments held in their order, which a real crystal may have lost at 300 K.", "HSE06 can hold up moments and open a false gap in a compound of a 4d or 5d metal that is really a metal, as many ruthenates and molybdates are.", "The remaining notes are on the crystal's structure and ground state.", "The crystal lies 50 meV per atom above another structure of this formula, one built by analogy with a form of CaIrO₃, in space group Cmcm.", "The moments vanish in a run with spin–orbit coupling, so the magnetic order that is given may exist only without it."], "on_the_method": {"known_error": "We have no test on magnets or on so narrow a gap, and in our tests on 15 crystals without moments and with gaps over 1 eV, HSE06's electron masses were typically 10% from the measured ones, while holes' are less sure."}}, "run_times": {"this_property": ["HSE06 single point with band energies, 474 runs (20 atoms, 64 k-points, spin-polarised): from 4.7 min (bands at 3 k-points) to 33 min (bands at 8 k-points) on 16 vCPUs, summing to 76 h.", "PBEsol+U single point, 6 runs (20 atoms, 18 k-points, spin-polarised): 7 to 8 s each on 4 vCPUs (AMD EPYC), summing to 47 s.", "PBEsol+U search for the lowest filling of the orbitals (20 atoms, 18 k-points, spin-polarised, light settings): 1.8 min on 4 vCPUs (AMD EPYC).", "Together these used 1224 vCPU-hours."]}}